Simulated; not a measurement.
{"formula": "Zn2MnPd2O8", "space_group": "C2/m", "property": "surface energy and band edges", "of": {"face": "(1 0 0)", "termination": "Zn, with 4 O at 0.85 Å beneath it as cut"}, "method": {"name": "r²SCAN on a slab, with HSE06 for the band edges that are marked so", "program": "dft", "known_error": "Magnets with a gap are untested, and on ten faces of other crystals ionisation energies were on average 0.8 eV too low in r²SCAN and 0.4 eV off in HSE06, and up to 1.7 and 1.1 too low."}, "notes": ["The slab was started in the crystal's magnetic order, and no other was tried at the face.", "The moments are sizes, for each element's outermost atoms, however deep those lie. Each is within a sphere whose radius is about 0.4 of its atom's shortest bond, so a change in that bond at the face changes the value by that alone.", "The cut breaks 13.4 Zn–O (2.16 Å) bonds per nm², for the two new faces together.", "The slab's atoms weren't shaken in DFT, so any distortion that orders the orbitals at the face may have been missed. In our tests with a U on six faces whose ions have a choice of orbitals, shaking lowered two surface energies, by 12 and 23%.", "The slab is bare and stoichiometric. A learned potential (PET-OMat) chose its cut and starting positions, from which r²SCAN relaxed it, with its middle held. A reconstruction may have been missed.", "The remaining notes are on the crystal's structure and ground state.", "r²SCAN can choose the wrong magnetic order, or give one to a crystal that really has none."], "caution": "The crystal's structure or ground state is in some doubt; see the notes after the results.", "values": {"surface_energy_J_per_m2": 0.45, "ionisation_energy_eV": 6.72, "electron_affinity_eV": 5.41, "ionisation_energy_hse06_eV": 7.77, "electron_affinity_hse06_eV": 5.15, "gap_at_face_eV": 1.31, "tensile_surface_stress_averaged_over_directions_N_per_m": -1.7, "outer_atoms_move_out_from_slab_middle_A": {"Zn": -0.72}, "moment_within_spheres_of_topmost_atoms_μB": {"Mn": 2.5}, "their_moment_within_spheres_in_the_crystal_μB": {"Mn": 2.53}}, "structure": {"cell": {"a": 9.649, "b": 5.927, "c": 5.028, "beta": 100.17}, "sites": [["Zn", "4i", 0.2981, 0, 0.9238], ["Mn", "2a", 0, 0, 0], ["Pd", "4h", 0, 0.2504, 0.5], ["O", "4i", 0.105, 0, 0.3533], ["O", "4i", 0.3886, 0, 0.6099], ["O", "8j", 0.1176, 0.2223, 0.8734]], "relaxed_in": "r²SCAN", "starting_structure": "a calculated one, made by putting other elements into a structure from the Materials Project or the Crystallography Open Database and relaxing it with the learned potential PET-OMat", "slab": {"atoms": 130, "thickness_A": 23.7, "surface_cell": {"a": 5.03, "b": 11.85, "gamma": 90.0}}}, "ground_state": {"method": "r²SCAN", "program": "dft", "energy_above_hull_meV_per_atom": 39, "magnetic_order": "antiferromagnetic"}, "notes_on_the_results": {"notes": ["The remaining notes are on the crystal's structure and ground state.", "Without a U, the gap in r²SCAN of a compound with moments on an open d shell can be several times too narrow."]}, "run_times": {"this_property": ["The learned potential PET-OMat, first guess at the structure, which DFT may not use (26 atoms): 7 s on 4 vCPUs (AMD EPYC).", "The learned potential PET-OMat, screening and relaxations of candidate slabs, 5 runs: from 10 s (at most 96 atoms) to 4.3 min (at most 200 atoms, 6 faces) on 16 vCPUs (Intel Xeon), summing to 11 min.", "r²SCAN relaxation in a fixed cell, 6 runs (spin-polarised, cell with vacuum): from 89 s (78 atoms, 8 k-points, 7 steps) to 13 min (156 atoms, 9 k-points, 5 steps) on 16 vCPUs (Intel Xeon), summing to 30 min.", "r²SCAN single point, 12 runs (spin-polarised): from 9 s (26 atoms, 48 k-points) to 5.1 min (156 atoms, 9 k-points, cell with vacuum) on 16 vCPUs (Intel Xeon), summing to 21 min.", "r²SCAN single point with band energies, 4 runs (spin-polarised): from 10 s (26 atoms, 24 k-points, bands at 1 k-point) to 8.8 min (156 atoms, 9 k-points, bands at 14 k-points, cell with vacuum) on 16 vCPUs (Intel Xeon), summing to 22 min.", "HSE06 single point with band energies (26 atoms, 24 k-points, bands at 3 k-points, spin-polarised): 88 s on 16 vCPUs (Intel Xeon).", "HSE06 single point, 3 runs (spin-polarised, cell with vacuum): from 9.2 min (78 atoms, 6 k-points) to 21 min (104 atoms, 4 k-points) on 16 vCPUs (Intel Xeon), summing to 41 min.", "Together these used 34 vCPU-hours.", "These runs were for 3 cuts of its faces together."]}}